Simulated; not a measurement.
{"step": "Rh(hfac)(CO)2* → Rh(CO)2* + hfac*", "covered_by": "CO*, 9 in the cell, or 5.7 a nm²", "abbreviations": {"hfac": "hexafluoroacetylacetonate, C5HO2F6"}, "face": "Rh(111)", "about": "Part of a network of reactions for the thermal atomic layer deposition of Rh on itself. The slab was cut from the crystal at rev-vdW-DF2's lattice (a = 3.811 Å), and is 6.6 Å thick, with its lowest 50% of atoms held. In rev-vdW-DF2's tests of this slab with Cl, CO and an adatom, a finer k-mesh than the energies' moved an energy of adsorption by up to 0.01 eV (0.6%), a wider cell (where the site was the same) by 0.04 eV (2.1%), and more held layers by 0.06 eV (3.0%), where the percentages are of those energies' mean size. The clean slab has no moment in rev-vdW-DF2, but r²SCAN+rVV10 has a magnetic state that is 3 meV an atom lower, which isn't used.", "method": "Plane-wave PAW DFT in our DFT code. rev-vdW-DF2 made the structures and vibrations, from starts that learned potentials proposed, and r²SCAN+rVV10, optB88-vdW and RPBE are single points on those structures. optB88-vdW is close kin to rev-vdW-DF2, so their agreement shows little. RPBE has no dispersion, so it binds large fragments too weakly, to the slab and to each other. A star marks what is adsorbed. Energies are electronic, with no zero-point energy unless they say so. PET-MAD ran with D3 dispersion. The slab is Rh100, with its lowest 50 atoms held, in a cell of 1.57 nm² by 25 Å, with a dipole correction. Its k-mesh is 2×2 shifted for structures and 3×3 for energies, which are extrapolated from a Gaussian smearing of 0.2 eV. Each energy had a search for lower electronic states. rev-vdW-DF2's also tested for a magnet, and the other methods have spin only where it found one. In a bond or a structure the slab's atoms are marked (s) and the layer's (l), and z is from the slab's highest atom under the layer alone. Atoms count as bonded within 1.22 times the sum of their covalent radii plus 0.1 Å, and hollows of different stacking aren't told apart. Wavenumbers are with the slab held still, so by the reduced mass the stretch of a bond to one of its atoms is too low, by up to about half where that atom is much the lighter. The layer is held still too, so the stretch of a heavy atom's bond to one of its light atoms can be several times too low. The layer's copies are spectators, and whatever the equation names is added to them. Every structure has that same count, which stay whole on the slab but are arranged anew, and its energy is taken against the layer alone, as its own search arranged it, which needn't be the lowest way. What is added can squeeze the spectators into the rest of a small cell, which can cost more than on a wide face at this coverage. Only a metal atom that is added, bare or in a complex, may bond to spectators, and not if one of its ligands is their like. Any other bond to one counts as another species, and so as another step. Whether such a layer would form, or last at a process's temperature, isn't tested here. Each reactant and product is at its lowest found, in a cell of its own with the whole layer. But Rh(hfac)(CO)2* was sought by landing the free molecule, so a lower form may lie behind a barrier. A path may pass through such a form, and the values still count from the given one.", "the_layer_alone_in_rev-vdW-DF2": {"copies_by_their_bonds": {"C to 3 Rh": 9}}, "search": "The learned potential PET-MAD began 32 scans, tried tops in 80 further arrangements of the spectators, and refined the lowest. DFT tried 2 of its lowest paths, and a lower one may exist. Moves between sites, of the spectators too, are taken to be faster than the step.", "known_errors": ["Against 15 barriers of small molecules on Ru, Rh, Ir and NiAl, derived from measurements (three are those of functionals that match molecular beams, one of them RPBE), the mean absolute error was 0.41 eV (46% of the mean size) in rev-vdW-DF2, 0.50 (55%) in r²SCAN+rVV10, 0.35 (39%) in optB88-vdW and 0.16 (18%) in RPBE. On average rev-vdW-DF2 put the 7 from the gas 0.56 eV (77%) too low, the 5 splittings on the surface 0.29 eV (31%) too low and the 3 recombinations 0.28 eV (22%) too high. In rev-vdW-DF2, 29 differences between them of over 0.2 eV (0.87 on average) were 58% off, and 86% had the right sign. So rev-vdW-DF2 missed our pass mark (0.2 eV and 25%, with differences under 50% off and 85% right in sign). RPBE met it. Trends between faces are barely tested. No measured case had a halogen, a precursor or a large ligand, or was on Mo or a silicide.", "In all 26 whole reactions that were checked against tabulated enthalpies (of metal halides, carbonyls and RuO₄), all four methods put the way from the gaseous precursor to the film too far uphill, by a mean 1.6 to 1.9 eV a molecule (47% to 57% of the mean size). Their spread doesn't show this error, and how it's shared among the steps is unknown.", "That check is of clean faces. Among spectators only two values were checked, water's binding among O on Ru and CO's barrier to burning among O on Rh (with 0.44 of a layer, against the measured 0.5), and the mean absolute error was 0.18 eV (20% of the mean size) in rev-vdW-DF2, 0.33 (37%) in r²SCAN+rVV10, 0.18 (21%) in optB88-vdW and 0.27 (30%) in RPBE. These are too few for a pass.", "A lower arrangement may exist. A fragment that is no step's reactant has seldom had such a start.", "Of 161 random states and tops on covered faces, a search twice as long from another seed found one lower by over 0.1 eV for 29 (18%), by 1.12 eV at most, and only a higher one for 25. It found one for 1 of the 2 that had none.", "In 14 random cases with no spin in the narrower cells, VASP's r²SCAN+rVV10 gave the saddles' heights over their two ends within 0.008 eV of this program's on average (1.0% of their mean size), and 0.04 eV at worst."], "outcome": "The top is a saddle that was converged on DFT's forces, with a negative curvature along its mode. DFT relaxations from its two sides gave the structures before and after it. Those could stop at 0.05 eV/Å, so either may be a shelf and no true minimum.", "top_above_the_reactants_eV": {"covered": {"rev-vdW-DF2": 0.89, "r²SCAN+rVV10": 0.88, "optB88-vdW": 0.98, "RPBE": 1.01, "range": "0.13 eV, 14% of their mean size (0.10 eV without RPBE)"}, "clean": {"rev-vdW-DF2": 0.87, "r²SCAN+rVV10": 0.89, "optB88-vdW": 0.9, "RPBE": 0.88}}, "top_above_the_free_molecule_eV": {"covered": {"rev-vdW-DF2": -1.58, "r²SCAN+rVV10": -2.64, "optB88-vdW": -1.71, "RPBE": 2.53, "range": "5.17 eV, 244% of their mean size (1.06 eV without RPBE)", "signs": "differ, but only by RPBE's"}, "clean": {"rev-vdW-DF2": -2.52, "r²SCAN+rVV10": -3.37, "optB88-vdW": -2.52, "RPBE": 0.47}}, "rise_of_the_top_from_the_clean_face_eV": {"rev-vdW-DF2": 0.94, "r²SCAN+rVV10": 0.73, "optB88-vdW": 0.8, "RPBE": 2.06, "range": "1.33 eV, 117% of their mean size (0.21 eV without RPBE)", "signs": "agree"}, "entrance": "PET-MAD pressed the molecule through the layer onto the slab and lifted it off in several ways, and DFT relaxed only the highest point of the lowest one or two, with the height of its centre held and springs that keep its bonds from stretching far, which can raise it. A point whose layer then moved by over 0.8 Å is passed over, so the easiest way in may be lower. It lay 3.2 Å from the slab, and at -0.29 eV against the free molecule in rev-vdW-DF2. So no clear barrier over the gas was seen, but the potential may hide one further in. The layer moved by up to 0.6 Å in that relaxation, so a point further in may lie higher.", "rates": {"about": "By transition-state theory, at kT/h over the highest in free energy of the top and the two sides, with no tunnelling, diffusion or count of equivalent paths. Where two fragments meet, a constant is per site, and is to be multiplied by both coverages. The adsorbate's atoms vibrate harmonically on a rigid slab, with imaginary modes and those under 50 cm⁻¹ raised to that, which understates the entropy of what is loosely bound. They leave out the layer's own vibrations and the entropy of its arrangements. The products apart have no energy here, so no rise to them is counted.", "°C": [200, 300, 400], "forward": {"rev-vdW-DF2_zero_point_change_to_the_top_eV": -0.03, "rev-vdW-DF2_prefactor_over_the_top_at_300_°C_per_s": "1.5e+12", "log10_rate_constant_per_s": {"rev-vdW-DF2": [3.0, 4.6, 5.7], "r²SCAN+rVV10": [3.1, 4.7, 5.8], "optB88-vdW": [2.0, 3.8, 5.0], "RPBE": [1.7, 3.6, 4.9], "range": [1.4, 1.1, 0.9], "range_without_RPBE": [1.1, 0.9, 0.8]}}, "from_the_gas": {"about": "Of an ideal gas that is trapped at every collision, and then either leaves or takes this step, on 15 sites a nm². It assumes a free way to where the path begins, which may be a ready hole in the layer, so the real chance may be orders of magnitude lower.", "collisions_per_site_and_s_at_10_Pa": [4200.0, 3800.0, 3500.0], "log10_chance_per_collision_if_the_way_in_is_free": {"rev-vdW-DF2": [0.0, 0.0, 0.0], "r²SCAN+rVV10": [0.0, 0.0, 0.0], "optB88-vdW": [0.0, 0.0, 0.0], "RPBE": [-35.0, -30.3, -27.0], "range": [35.0, 30.3, 27.0], "range_without_RPBE": [0.0, 0.0, 0.0]}}}, "in_rev-vdW-DF2": {"apart": {"Rh(hfac)(CO)2*": "Rh to 3 Rh; C to 1 Rh (×4); C to 2 Rh"}, "along_the_path": {"before": {"eV_against_the_top_on_the_structures_mesh": -0.49, "parting_Rh1–O6_Å": 2.2, "bonded": "Rh to 3 Rh; C to 3 Rh; C to 1 Rh (×4); O to 1 Rh (×2)"}, "top": {"eV_against_the_top_on_the_structures_mesh": 0.0, "parting_Rh1–O6_Å": 2.82, "bonded": "Rh to 3 Rh; C to 3 Rh; C to 1 Rh (×4); O to 1 Rh; O to 2 Rh"}, "after": {"eV_against_the_top_on_the_structures_mesh": -0.29, "parting_Rh1–O6_Å": 3.65, "bonded": "Rh to 3 Rh; C to 3 Rh; C to 1 Rh (×4); O to 1 Rh; O to 2 Rh"}}, "at_the_top": {"bonds_to_the_slab_Å": {"Rh1–Rh(s)": [2.45, 2.7, 2.97], "C2–Rh(s)": [2.02, 2.04, 2.15], "C4–Rh(s)": [2.05], "O6–Rh(s)": [2.14], "C7–Rh(s)": [2.17], "C8–Rh(s)": [2.23], "C10–Rh(s)": [2.1], "O11–Rh(s)": [2.18, 2.27]}, "own_bonds_Å": {"Rh1–O3": 2.2, "C2–O3": 1.22, "Rh1–C4": 1.9, "C4–O5": 1.17, "O6–C7": 1.33, "C7–C8": 1.44, "C8–C10": 1.47, "C10–O11": 1.36, "C10–C12": 1.54, "C12–F13": 1.36, "C12–F14": 1.35, "C12–F15": 1.35, "C7–C16": 1.55, "C16–F17": 1.36, "C16–F18": 1.35, "C16–F19": 1.34}, "bader_charge_e": -1.09, "bader_charges_e": {"Rh1": 0.48, "C2": 0.64, "O3": -1.05, "C4": 0.85, "O5": -1.04, "O6": -1.01, "C7": 0.63, "C8": -0.09, "C10": 0.52, "O11": -0.95, "C12": 1.77, "F13": -0.63, "F14": -0.61, "F15": -0.63, "C16": 1.75, "F17": -0.63, "F18": -0.63, "F19": -0.61}, "work_function_eV": {"the_layer_alone": 6.86, "with_it": 6.57}, "wavenumbers_cm-1": "58i 53 54 66 74 80 95 106 113 132 156 173 194 209 210 211 230 254 255 298 321 340 343 352 379 387 396 408 428 444 461 491 511 532 544 558 612 635 679 722 767 802 914 972 1020 1065 1076 1103 1112 1162 1192 1203 1279 1393 1529 1834 3073", "to_the_nearest_spectators_Å": ["O5–O(l) 2.71", "C2–C(l) 2.85", "O5–O(l) 2.86"], "structure_Å": "Rh1 0.00 0.00 2.03; C2 0.19 -2.51 1.29; O3 0.18 -2.15 2.46; C4 -1.25 1.43 2.07; O5 -1.80 1.95 2.97; O6 2.82 0.02 1.94; C7 3.85 0.85 2.05; C8 3.79 2.29 1.98; H9 4.64 2.81 2.42; C10 2.60 3.16 1.87; O11 1.37 2.61 1.65; C12 2.54 4.26 2.94; F13 1.70 5.28 2.61; F14 2.10 3.73 4.10; F15 3.76 4.80 3.17; C16 5.00 0.30 2.92; F17 5.40 -0.94 2.51; F18 6.09 1.09 2.91; F19 4.58 0.18 4.19; Rh(s) 0.22 -0.96 -0.21; Rh(s) -1.15 1.38 0.02; Rh(s) 1.53 1.35 -0.13; Rh(s) -1.12 -3.30 -0.03; Rh(s) 1.58 -3.29 0.02; Rh(s) 2.96 -0.91 0.01; Rh(s) 4.31 1.40 0.00; Rh(s) 2.95 3.75 -0.12; Rh(s) 0.26 3.70 0.00; O(l) -1.14 4.54 2.53; C(l) 3.03 -2.74 1.43; O(l) -4.58 2.56 2.72"}}, "notes": ["In RPBE the reactant lies above the free molecule at this structure, so barriers and rates from that state mean little there."], "run_times": ["a search for a fragment's layers with the learned potential PET-MAD (162 atoms): 3,281 s on 16 vCPUs (AMD EPYC).", "anneals by molecular dynamics, and relaxations with a learned potential, and not DFT (118 atoms): 119 s on one shared H100.", "relaxations with a learned potential, and not DFT (118 atoms): 2 s on one shared H100.", "rev-vdW-DF2 relaxation of a slab in our DFT code, 4 runs (118 atoms): 148 to 1,410 s each on 16 vCPUs (AMD EPYC, Intel Xeon).", "rev-vdW-DF2 single point on a slab in our DFT code, with a search for lower electronic states, 3 runs (118 to 137 atoms): 72 to 1,199 s each on 16 vCPUs (AMD EPYC).", "a search for a fragment's poses with the learned potential PET-MAD (119 atoms): 3,265 s on 16 vCPUs (Intel Xeon).", "a search for a step's saddles with the learned potential PET-MAD, 2 runs (119 to 137 atoms): 2,594 to 2,792 s each on 16 vCPUs (AMD EPYC).", "a search for a fragment's poses among spectators with the learned potential PET-MAD (137 atoms): 2,190 s on 16 vCPUs (Intel Xeon).", "rev-vdW-DF2 search for a saddle and its ends in our DFT code, with the learned potential PET-MAD choosing the steps (137 atoms): 2,031 s on 16 vCPUs (AMD EPYC).", "r²SCAN+rVV10 single point on a slab in our DFT code, with a search for lower electronic states, 2 runs (118 to 137 atoms): 427 to 504 s each on 16 vCPUs (AMD EPYC).", "optB88-vdW single point on a slab in our DFT code, with a search for lower electronic states, 2 runs (118 to 137 atoms): 142 to 162 s each on 16 vCPUs (AMD EPYC).", "RPBE single point on a slab in our DFT code, with a search for lower electronic states, 2 runs (118 to 137 atoms): 99 to 108 s each on 16 vCPUs (AMD EPYC).", "rev-vdW-DF2 force constants of an adsorbate by finite differences in our DFT code, 4 runs (137 atoms): 1,338 to 2,289 s each on 16 vCPUs (AMD EPYC, Intel Xeon)."]}